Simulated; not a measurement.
{"material": "amorphous SiO₂/largely crystalline HfO₂ with an oxide layer of 75% La and 25% Zr", "family": "dipole layers between amorphous silica and largely crystalline hafnia", "design": {"dopant": "La", "codopant": "Zr", "share": 25}, "added_cations_1e14_per_cm2": {"La": 5.44, "Zr": 1.81}, "method": "Learned potentials made this structure. NEP89 quenched the two films, and PET-MAD relaxed them, and then, with every mass set to 25 u, melted the middle of the stack at 5000 K, held it at 3200 K for 4.5 ps, cooled it to 1400 K in 9 ps and then to 100 K, and relaxed it. r²SCAN at 500 eV (PAW, Γ point, dipole correction) then relaxed it for up to 12 steps, towards 0.12 eV/Å. Atoms tagged 0 stayed where the potentials put them, and those tagged 2 moved as one body. The undoped stacks' and crystalline oxides' values were calculated beforehand in the DFT code, with the same PAW files. A threshold shift is the vacuum step of a blank, which is the same stack with a layer of HfO₂, less this stack's.", "check_against_measurements": "This method missed its check: for six elements, differences between mean shifts were 0.32 V off, where 0.25 was allowed and predicting no change gives 0.44. That supports a large change's direction, and not its size. The other quantities are unchecked. No measured shift was compared for Zr.", "limits": "There is no silicon channel, gate metal or fixed charge, and the layer was put at the interface by hand. The potentials have no explicit long-range electrostatics. PET-MAD's energies favour large dipoles more than r²SCAN's do, so it probably exaggerates differences between layers. The slab's free faces can set its gap. The melt's height is fixed by an assumed volume for each oxide, which the added thickness mostly repeats.", "note": "This is one small glass. Its step scatters from glass to glass by 0.6 to 1.2 V, depending on the layer, so only the mean of many is a prediction. A state's shares are as the DFT code divides it among the atoms, and another division would give other shares.", "zero_of_the_shifts": "The blank only adds HfO₂ to HfO₂, which should shift nothing, yet its vacuum step lies 0.26 ± 0.05 V from that of the stack with no layer, for an unknown cause. So the zero of these shifts is unsure by about that much, and those from the blank were mostly more negative than the measured ones.", "threshold_shift_of_all_cells_V": {"mean": -0.582, "standard_error": 0.071, "cells": 128, "mean_from_the_stack_with_no_layer": -0.317}, "r2SCAN": {"vacuum_step_hafnia_less_silica_eV": -1.903, "slab_gap_eV": 4.068, "highest_filled_state_shares": {"O": 0.95, "Si": 0.0, "Hf": 0.03, "La": 0.02, "Zr": 0.0}, "lowest_empty_state_shares": {"O": 0.41, "Si": 0.0, "Hf": 0.58, "La": 0.0, "Zr": 0.0}, "threshold_shift_V": 0.812, "largest_force_left_eV_per_angstrom": 0.066, "dopants": {"La": {"effective_coordination_number": 5.37, "oxygen_bond_angstrom": 2.434, "share_of_its_oxygens_on_Si": 0.29, "share_of_its_oxygens_on_Hf": 0.64}, "Zr": {"effective_coordination_number": 4.96, "oxygen_bond_angstrom": 2.078, "share_of_its_oxygens_on_Si": 0.18, "share_of_its_oxygens_on_Hf": 0.64}}, "Si_O_Si_bridges": 46, "oxygens_on_one_Si": 5, "O_O_bonds": 0}, "structure_from_the_learned_potentials": {"cell_angstrom": [10.5, 10.5, 30.0], "elements": "O O O Si O O Si Si O O O O O O Si O O Si Si O O O Si O O Si Si Si Si O O O Si Si O O O O O O O O O Si O Si O O O O O O Si Si Si O Si O Si O Si O O Si O Si Si O O O O O O O Hf Hf O O O Hf O O O Hf O Hf Hf O O O O Hf O Hf O O Hf O Hf O Hf O O Hf O Hf O O O O O O Hf O O O O Hf Hf Hf O O O O O Hf O Hf O O O Hf Hf Hf O O Hf O Hf O O O O O O O O La O La Zr O O O Zr O O O O La La La La O O", "tags": "010101000100110001111001111100000010100001110011001100111000000011110011212111122111122221111111211112222122122221112211222111121211211221221121111111111111111111111", "positions_angstrom": [[1.491, 1.993, 8.943], [2.465, 3.973, 10.433], [9.067, 2.102, 5.437], [4.592, 8.726, 11.568], [9.126, 8.83, 7.595], [0.686, 4.077, 12.297], [10.117, 4.784, 8.319], [3.852, 3.66, 6.606], [1.049, 8.034, 7.661], [5.364, 8.528, 10.099], [8.272, 7.332, 5.594], [5.706, 0.946, 8.164], [7.269, 2.216, 9.792], [0.532, 10.186, 8.533], [5.2, 6.271, 7.221], [8.322, 10.027, 5.399], [3.523, 3.583, 8.166], [0.837, 0.71, 9.691], [2.251, 3.826, 12.023], [8.923, 3.084, 11.646], [0.46, 9.189, 12.669], [2.605, 4.09, 5.694], [10.39, 8.672, 8.597], [1.911, 0.277, 10.816], [9.016, 5.668, 12.212], [7.414, 2.561, 11.363], [7.217, 10.055, 11.603], [9.798, 4.466, 11.518], [1.323, 4.971, 6.068], [8.034, 4.657, 5.791], [4.728, 7.453, 6.215], [4.507, 6.543, 8.668], [7.152, 0.854, 8.915], [3.943, 8.838, 6.511], [3.145, 8.148, 10.653], [4.949, 4.838, 6.516], [10.094, 4.733, 9.917], [9.481, 3.463, 7.615], [6.614, 1.457, 5.718], [8.233, 0.871, 7.696], [0.058, 4.29, 5.329], [7.345, 10.161, 9.985], [2.726, 2.276, 12.44], [4.05, 7.965, 9.317], [1.112, 4.947, 7.696], [1.286, 8.006, 6.049], [10.026, 0.479, 10.694], [3.862, 1.788, 10.158], [4.82, 10.1, 6.084], [6.773, 6.34, 7.482], [8.609, 9.325, 12.122], [10.16, 8.341, 10.158], [9.26, 3.594, 5.998], [5.319, 1.043, 6.574], [2.85, 2.831, 9.376], [4.929, 5.587, 14.408], [3.187, 1.038, 11.439], [9.29, 6.03, 7.679], [9.034, 8.709, 5.97], [0.013, 8.662, 5.321], [8.076, 6.075, 6.598], [2.578, 8.879, 5.66], [1.52, 6.485, 5.571], [8.101, 0.973, 6.073], [6.082, 9.176, 12.272], [3.72, 6.221, 13.562], [10.072, 9.47, 11.358], [2.751, 6.893, 14.664], [3.565, 8.89, 8.09], [4.25, 2.17, 6.178], [3.92, 10.254, 12.125], [6.376, 3.604, 11.962], [6.923, 5.364, 23.973], [3.937, 9.049, 19.169], [4.21, 5.601, 24.073], [5.632, 8.547, 20.099], [0.238, 5.387, 19.114], [6.697, 10.277, 20.522], [7.315, 4.129, 20.818], [4.327, 1.698, 24.112], [8.234, 0.25, 24.115], [7.243, 1.1, 12.201], [4.975, 3.307, 20.013], [8.765, 9.243, 20.14], [0.207, 9.955, 20.782], [6.992, 7.292, 23.286], [1.428, 3.557, 22.504], [5.289, 7.314, 24.506], [0.008, 3.481, 24.092], [0.775, 2.017, 18.231], [4.253, 6.195, 19.102], [3.27, 2.508, 19.313], [4.296, 7.548, 12.75], [2.161, 9.098, 19.992], [8.454, 1.254, 21.712], [5.007, 8.628, 16.446], [9.585, 9.072, 23.908], [1.92, 7.15, 20.765], [5.918, 5.098, 19.503], [5.065, 0.953, 15.0], [10.467, 1.406, 20.052], [8.051, 8.05, 24.679], [8.338, 6.174, 22.142], [9.201, 5.101, 23.666], [5.718, 1.948, 22.679], [4.524, 0.103, 16.629], [2.741, 2.108, 23.031], [4.921, 5.388, 22.258], [0.956, 8.913, 18.413], [2.356, 5.014, 23.51], [3.005, 10.49, 24.272], [8.51, 9.005, 22.197], [6.412, 3.87, 22.524], [5.812, 4.528, 17.531], [3.234, 9.44, 21.896], [2.208, 3.863, 20.665], [10.284, 6.761, 24.152], [4.2, 8.928, 23.742], [7.616, 4.855, 16.636], [7.112, 8.636, 16.645], [4.658, 3.648, 24.587], [5.518, 0.009, 24.232], [8.046, 3.288, 23.571], [9.734, 5.345, 16.711], [9.459, 7.432, 19.671], [9.008, 5.44, 20.363], [4.5, 1.354, 18.229], [9.412, 1.793, 23.449], [9.593, 3.288, 19.855], [0.233, 0.344, 24.06], [8.476, 2.93, 17.32], [10.189, 3.715, 17.969], [6.854, 0.108, 22.607], [2.355, 5.554, 19.356], [9.068, 0.39, 18.975], [2.904, 7.342, 23.968], [1.714, 0.212, 22.539], [9.598, 0.46, 14.879], [1.32, 6.819, 22.761], [5.825, 8.762, 22.339], [0.415, 1.866, 22.001], [0.065, 5.139, 22.014], [0.862, 8.788, 22.875], [2.594, 10.434, 16.081], [3.087, 5.026, 12.686], [7.517, 9.272, 14.77], [6.954, 6.663, 16.098], [6.974, 5.365, 13.235], [7.12, 8.615, 18.747], [4.23, 6.347, 16.599], [9.46, 9.131, 14.303], [6.407, 6.815, 20.548], [6.723, 0.275, 17.018], [1.945, 6.598, 17.643], [10.475, 7.103, 17.723], [2.151, 0.878, 20.257], [2.7, 3.971, 18.114], [7.446, 3.884, 14.89], [0.634, 8.668, 15.286], [0.385, 0.017, 16.857], [2.487, 9.14, 14.111], [6.905, 1.693, 18.905], [7.227, 1.415, 14.881], [7.904, 5.366, 18.699], [9.169, 8.452, 16.812]]}, "structure_after_r2SCAN": {"cell_angstrom": [10.5, 10.5, 30.0], "elements": "O O O Si O O Si Si O O O O O O Si O O Si Si O O O Si O O Si Si Si Si O O O Si Si O O O O O O O O O Si O Si O O O O O O Si Si Si O Si O Si O Si O O Si O Si Si O O O O O O O Hf Hf O O O Hf O O O Hf O Hf Hf O O O O Hf O Hf O O Hf O Hf O Hf O O Hf O Hf O O O O O O Hf O O O O Hf Hf Hf O O O O O Hf O Hf O O O Hf Hf Hf O O Hf O Hf O O O O O O O O La O La Zr O O O Zr O O O O La La La La O O", "tags": "010101000100110001111001111100000010100001110011001100111000000011110011212111122111122221111111211112222122122221112211222111121211211221221121111111111111111111111", "positions_angstrom": [[1.491, 1.993, 8.943], [2.519, 3.97, 10.456], [9.067, 2.102, 5.437], [4.604, 8.693, 11.567], [9.126, 8.83, 7.595], [0.713, 4.041, 12.295], [10.117, 4.784, 8.319], [3.852, 3.66, 6.606], [1.049, 8.034, 7.661], [5.37, 8.53, 10.085], [8.272, 7.332, 5.594], [5.706, 0.946, 8.164], [7.245, 2.214, 9.805], [0.51, 10.195, 8.513], [5.2, 6.271, 7.221], [8.322, 10.027, 5.399], [3.523, 3.583, 8.166], [0.855, 0.698, 9.676], [2.28, 3.796, 12.04], [8.971, 3.038, 11.611], [0.492, 9.239, 12.69], [2.605, 4.09, 5.694], [10.39, 8.672, 8.597], [1.961, 0.213, 10.75], [9.051, 5.623, 12.222], [7.446, 2.546, 11.373], [7.235, 10.05, 11.615], [9.83, 4.429, 11.512], [1.323, 4.971, 6.068], [8.034, 4.657, 5.791], [4.728, 7.453, 6.215], [4.507, 6.543, 8.668], [7.152, 0.854, 8.915], [3.943, 8.838, 6.511], [3.162, 8.114, 10.663], [4.949, 4.838, 6.516], [10.113, 4.73, 9.917], [9.481, 3.463, 7.615], [6.614, 1.457, 5.718], [8.233, 0.871, 7.696], [0.058, 4.29, 5.329], [7.357, 10.164, 9.994], [2.726, 2.226, 12.418], [4.05, 7.962, 9.316], [1.112, 4.947, 7.696], [1.286, 8.006, 6.049], [10.069, 0.492, 10.708], [3.875, 1.771, 10.143], [4.82, 10.1, 6.084], [6.773, 6.34, 7.482], [8.638, 9.344, 12.139], [10.18, 8.356, 10.17], [9.26, 3.594, 5.998], [5.319, 1.043, 6.574], [2.858, 2.826, 9.38], [4.969, 5.62, 14.471], [3.202, 0.999, 11.41], [9.29, 6.03, 7.679], [9.034, 8.709, 5.97], [0.013, 8.662, 5.321], [8.076, 6.075, 6.598], [2.578, 8.879, 5.66], [1.52, 6.485, 5.571], [8.101, 0.973, 6.073], [6.11, 9.136, 12.262], [3.742, 6.202, 13.61], [10.101, 9.486, 11.371], [2.782, 6.909, 14.699], [3.565, 8.89, 8.09], [4.25, 2.17, 6.178], [3.944, 10.229, 12.12], [6.447, 3.594, 12.034], [7.0, 5.504, 24.075], [3.991, 9.152, 19.281], [4.288, 5.741, 24.174], [5.693, 8.666, 20.198], [0.3, 5.546, 19.205], [6.777, 10.402, 20.619], [7.372, 4.274, 20.921], [4.404, 1.838, 24.214], [8.312, 0.389, 24.216], [7.265, 1.091, 12.214], [5.05, 3.41, 20.058], [8.813, 9.388, 20.231], [0.262, 10.092, 20.875], [7.069, 7.431, 23.388], [1.506, 3.697, 22.605], [5.366, 7.454, 24.607], [0.085, 3.621, 24.194], [0.822, 2.132, 18.316], [4.322, 6.313, 19.192], [3.314, 2.64, 19.394], [4.324, 7.498, 12.743], [2.218, 9.227, 20.085], [8.53, 1.395, 21.82], [5.058, 8.795, 16.481], [9.662, 9.211, 24.01], [1.991, 7.28, 20.864], [5.984, 5.216, 19.582], [5.16, 1.189, 15.04], [10.525, 1.539, 20.146], [8.128, 8.189, 24.781], [8.415, 6.314, 22.243], [9.278, 5.241, 23.768], [5.795, 2.088, 22.781], [4.584, 0.284, 16.624], [2.818, 2.248, 23.132], [4.998, 5.528, 22.36], [1.044, 9.069, 18.484], [2.434, 5.154, 23.611], [3.082, 10.63, 24.374], [8.587, 9.145, 22.299], [6.49, 4.01, 22.626], [5.878, 4.678, 17.6], [3.3, 9.576, 22.004], [2.3, 4.012, 20.767], [10.361, 6.901, 24.254], [4.277, 9.068, 23.844], [7.69, 5.013, 16.709], [7.177, 8.802, 16.71], [4.735, 3.788, 24.689], [5.596, 0.149, 24.334], [8.123, 3.428, 23.673], [9.786, 5.514, 16.815], [9.502, 7.583, 19.747], [9.066, 5.591, 20.452], [4.486, 1.479, 18.255], [9.489, 1.933, 23.551], [9.676, 3.434, 19.938], [0.31, 0.483, 24.161], [8.548, 3.077, 17.387], [10.264, 3.86, 18.058], [6.932, 0.248, 22.708], [2.411, 5.696, 19.434], [9.116, 0.532, 19.072], [2.981, 7.481, 24.07], [1.791, 0.352, 22.641], [9.683, 0.602, 14.911], [1.397, 6.958, 22.862], [5.902, 8.902, 22.441], [0.487, 2.013, 22.095], [0.133, 5.27, 22.114], [0.939, 8.927, 22.977], [2.671, 10.544, 16.015], [3.108, 4.971, 12.774], [7.58, 9.409, 14.82], [7.005, 6.826, 16.209], [6.993, 5.444, 13.204], [7.131, 8.773, 18.814], [4.322, 6.492, 16.667], [9.508, 9.282, 14.33], [6.501, 6.942, 20.623], [6.771, 0.442, 17.053], [2.019, 6.738, 17.725], [10.54, 7.262, 17.804], [2.222, 1.019, 20.365], [2.702, 4.094, 18.204], [7.511, 4.06, 14.954], [0.647, 8.749, 15.338], [0.489, 0.158, 16.884], [2.521, 9.148, 14.137], [6.962, 1.81, 18.938], [7.317, 1.61, 14.905], [7.971, 5.47, 18.791], [9.221, 8.637, 16.945]]}, "run_times": ["melt and quench of 2 cells with the learned potential PET-MAD, 64 runs (165 atoms): 2,070 to 5,464 s each on 4 vCPUs (AMD EPYC, Intel Xeon).", "r²SCAN relaxation, 128 runs (165 atoms): 116 to 907 s each on 16 vCPUs (AMD EPYC, Intel Xeon).", "HSE06 single point, 4 runs (165 atoms): 551 to 879 s each on 16 vCPUs (AMD EPYC, Intel Xeon)."]}